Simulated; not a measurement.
{"formula": "YSc3Se6", "space_group": "P2_1/m", "property": "refractive index and optical absorption", "method": {"name": "r²SCAN by independent particles, moved to HSE06's gap, without excitons, local fields, phonons or spin–orbit coupling", "program": "dft", "known_error": "In our tests on 54 crystals with direct gaps over 1.2 eV, it missed the refractive index measured below the gap by 3% on average, while Abbe numbers were about a quarter too high, and absorption near the edge was often only half the measured."}, "notes": ["The onsets share the error of HSE06's gap. In our tests on 150 semiconductors to which it gave 1 to 4 eV, HSE06 missed the measured gap by 0.3 eV on average, and was up to about 1 eV too narrow in ionic ones."], "caution": "Some of these results are doubtful; see the notes after them.", "structure": {"cell": {"a": 11.561, "b": 3.909, "c": 11.381, "beta": 112.37}, "sites": [["Y", "2e", 0.0491, 0.25, 0.2056], ["Sc", "2e", 0.1662, 0.25, 0.5957], ["Sc", "2e", 0.437, 0.25, 0.338], ["Sc", "2e", 0.7058, 0.25, 0.9802], ["Se", "2e", 0.1064, 0.25, 0.9684], ["Se", "2e", 0.3923, 0.25, 0.5616], ["Se", "2e", 0.4534, 0.25, 0.113], ["Se", "2e", 0.7418, 0.25, 0.757], ["Se", "2e", 0.7911, 0.25, 0.2385], ["Se", "2e", 0.9264, 0.25, 0.5878]], "relaxed_in": "r²SCAN", "starting_structure": "a calculated one from the Alexandria database"}, "values": {"refractive_index_at_long_wavelengths": 2.89, "electronic_permittivity": 8.36, "refractive_index_at_589_nm": 3.33, "refractive_index_at_589_nm_by_polarisation": {"at 20° from a": 3.21, "at 43° from c": 3.35, "along b": 3.43}, "birefringence_at_long_wavelengths": 0.109, "birefringence_at_589_nm": 0.217, "abbe_number": null, "onset_of_direct_absorption_at_1_per_μm_eV": 1.71, "onset_above_band_gap_eV": 0.54, "onset_of_direct_absorption_at_10_per_μm_eV": 2.63, "direct_absorption_at_589_nm_per_μm": 3.7, "efficiency_of_an_ideal_solar_cell_0.5_μm_thick_by_direct_absorption_percent": 21.2}, "ground_state": {"method": "r²SCAN", "program": "dft", "energy_above_hull_meV_per_atom": 38, "magnetic_order": "none"}, "notes_on_the_results": {"notes": ["Every transition is moved up by 0.40 eV, which makes the least direct gap 1.17 eV, as in HSE06. That is also its band gap.", "The transition across r²SCAN's least direct gap, at Γ, is forbidden or nearly so: its Kane energy 2|p|²/m is under 0.01 eV. The first transition at that point whose mean Kane energy is 1 eV or more lies 1.14 eV higher.", "Direct absorption that is under 1 per μm, but can still matter in a thick piece, begins at the least direct gap of 1.17 eV.", "Some polarisation reaches 1 per μm at 1.43 eV, and at 1.89 eV all of them do, a spread of 0.46 eV. The first polarisation lies at 4° from c and the last at 3° from a, 75° apart. In between, the strongest absorption falls back to 1.8 per μm, at 1.61 eV.", "Up to 8 eV, the mean ε₂, smoothed by 0.1 eV, has a peak of 10 at 3.5 eV.", "Light of 589 nm lies above the direct gap, so the index there is the real part of a complex one, which we haven't tested and which can change fast with the wavelength. The mean index rises by 0.2537 from 656 to 486 nm, for an Abbe number of 9.2, which doesn't count, since the crystal absorbs at or near those wavelengths.", "Sunlight (AM1.5G) offers 41.6 mA/cm² above the band gap of 1.17 eV, of which a film 500 nm thick on a mirror, with no reflection at its front, absorbs 26.7. With only the radiative loss of a perfect absorber with that gap, a film's efficiency would be 21.2%.", "Spin–orbit coupling, which is left out, narrows the band gap by 0.06 eV, and may move the onsets by as much.", "The remaining notes are on the crystal's structure and ground state.", "At its size, the gap in r²SCAN is typically 20 to 40% too narrow, by our tests, and can be under half the real one."]}, "run_times": {"this_property": ["HSE06 single point with band energies (20 atoms, 48 k-points, bands at 2 k-points): 51 s on 32 vCPUs (AMD EPYC).", "r²SCAN single point with independent-particle optics (20 atoms, 81 k-points, 268 bands, k·p interpolation between the k-points): 58 s on 16 vCPUs (AMD EPYC).", "r²SCAN single point with independent-particle optics (20 atoms, 81 k-points, 1 k-point for the optics, 70 empty bands): 22 s on 16 vCPUs (AMD EPYC).", "Together these used 49 vCPU-minutes."]}}